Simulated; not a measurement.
{"formula": "Ni2Cu", "space_group": "P-3m1", "property": "optical response and colour of a metal", "method": {"name": "r²SCAN", "program": "dft", "known_error": "In our tests on 21 metals, its reflectance near 633 nm missed the measured one by 4 percentage points in the median, but by 19 to 28 in copper, TiN and AuAl₂, and in an earlier test by 38 in VN."}, "notes": ["The spectrum is that of independent particles, without local fields or spin–orbit coupling. The free electrons' damping isn't calculated, but taken as 0.1 eV. The transitions between bands are smeared by 0.1 eV, and their lifetimes, which would smooth peaks and dips, are left out.", "A reflectance is a flat surface's at normal incidence, and the colour is that of its mirror reflection in daylight. They and ε are means over polarisations. The film is free-standing and has that mean ε, and the sunlight is AM1.5G. The sphere is far smaller than the wavelength, and a value for a range is a mean over photon energy.", "r²SCAN puts the filled d bands of Cu too high, so any transitions from them begin too low, in a true metal by some tenths of an eV. These are the figures of the magnetic order that is given, and can change much with that order. The plasma energy and colour can be far off if the moments are false.", "The lowest plasmon is taken as the first energy at which ε₁ rises through zero with an ε₂ under 2, or under 5 if that zero is sharp. The strongest peak of energy loss can lie far higher.", "The remaining notes are on the crystal's structure and ground state.", "r²SCAN can give a metal moments that are too large, or that the real one lacks, and can choose the wrong order."], "structure": {"cell": {"a": 2.474, "c": 6.104}, "sites": [["Ni", "2d", "1/3", "2/3", 0.3376], ["Cu", "1a", 0, 0, 0]], "relaxed_in": "r²SCAN", "starting_structure": "a calculated one from the Alexandria database"}, "values": {"unscreened_plasma_energy_of_free_electrons_eV": 6.75, "least_unscreened_plasma_energy_over_polarisations_eV": 6.44, "polarisation_of_plasmon_and_onset": "none, as they are those of the mean ε", "lowest_plasmon_eV": 4.93, "interband_onset_eV": null, "width_of_clear_window_above_plasmon_eV": 0.0, "reflectance_percent": {"450 nm": 61, "550 nm": 67, "633 nm": 69, "650 nm": 69}, "permittivity_at_633_nm": {"ε1": -13, "ε2": 19}, "interband_ε2": {"0.5 eV": 66, "0.75 eV": 39, "1 eV": 26, "1.25 eV": 28, "1.5 eV": 24, "2 eV": 18, "3 eV": 11, "5 eV": 4.1}, "plasmonic_quality_−ε1/ε2_at_633_nm": 0.68, "colour_CIELAB": {"L*": 85, "a*": 0, "b*": 5, "C*": 5}, "sunlight_absorbed_by_an_opaque_piece_percent": 28, "daylight_through_a_10_nm_film_percent": 24, "width_of_hyperbolic_range_eV": 0.0, "absorption_of_a_small_sphere_in_water_um2_per_um3": {"400 to 700 nm": 17, "700 to 1350 nm": 3.8}, "mean_interband_ε2_from_800_to_2500_nm": 33}, "ground_state": {"method": "r²SCAN", "program": "dft", "energy_above_hull_meV_per_atom": 37, "magnetic_order": "ferromagnetic"}, "notes_on_the_results": {"notes": ["The free electrons' plasma energy is 6.75 eV (6.9 across c and 6.4 along c). With the transitions between bands, the lowest plasmon lies at 4.93 eV, where the mean ε₁ rises through zero and ε₂, with the free electrons' part, is 3.9. With such a loss a zero counts only if its width is under a fifth of its energy, and this one's width is 0.95 eV. By axis, the lowest plasmons are: 4.95 eV across c and none under 8 eV (a zero at 4.90 eV is too damped) along c.", "Up to 8 eV, the mean ε₂ of the transitions between bands has a local peak of 7.5 at 5.8 eV. It is already over 1 at 0.3 eV, the lowest energy that is looked at, so no onset is given. It is over 1 at the plasmon, so no clear window, in which it would stay under 1, opens there.", "At 633 nm, depending on the polarisation, it reflects 68% across c and 71% along c, a contrast of 2 points by the unrounded values.", "Between 0.5 and 5 eV, a small sphere of it in water absorbs with its most prominent peak at 4.56 eV, where its cross-section for each volume is 101 μm² per μm³ and ε is −2.2 + 4.4i for the polarisation that absorbs most. The sphere's plasmon needs ε₁ near −3.5 and a small ε₂.", "From 5.30 eV to 5.49 eV, ε₁ is negative for one polarisation and positive for another. But to count as hyperbolic it has to be larger in size than ε₂ in both, and no such range is 0.05 eV wide. Within that stretch it comes nearest at 5.40 eV, where ε is −0.19 + 5.9i across c and 0.54 + 6.0i along c."]}, "run_times": {"this_property": ["r²SCAN single point with independent-particle optics (3 atoms, 7,200 k-points, 3,600-point k-mesh for the optics, 52 bands, k·p interpolation between the k-points, spin-polarised): 2.5 min on 4 vCPUs (AMD EPYC)."]}}